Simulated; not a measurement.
{"material": "amorphous SiO₂/largely crystalline HfO₂ with an oxide layer of 50% Ge and 50% Ti", "family": "dipole layers between amorphous silica and largely crystalline hafnia", "design": {"dopant": "Ge", "codopant": "Ti", "share": 50}, "added_cations_1e14_per_cm2": {"Ge": 3.63, "Ti": 3.63}, "method": "Learned potentials made this structure. NEP89 quenched the two films, and PET-MAD relaxed them, and then, with every mass set to 25 u, melted the middle of the stack at 5000 K, held it at 3200 K for 4.5 ps, cooled it to 1400 K in 9 ps and then to 100 K, and relaxed it. r²SCAN at 500 eV (PAW, Γ point, dipole correction) then relaxed it for up to 12 steps, towards 0.12 eV/Å. Atoms tagged 0 stayed where the potentials put them, and those tagged 2 moved as one body. The undoped stacks' and crystalline oxides' values were calculated beforehand in the DFT code, with the same PAW files. A threshold shift is the vacuum step of a blank, which is the same stack with a layer of HfO₂, less this stack's.", "check_against_measurements": "This method missed its check: for six elements, differences between mean shifts were 0.32 V off, where 0.25 was allowed and predicting no change gives 0.44. That supports a large change's direction, and not its size. The other quantities are unchecked. No measured shift was compared for Ge. Measured with Ti alone, in other stacks: about +0.25 V for 1 nm of its oxide (Maeng et al., Applied Physics Letters 96, 082905, 2010).", "limits": "There is no silicon channel, gate metal or fixed charge, and the layer was put at the interface by hand. The potentials have no explicit long-range electrostatics. PET-MAD's energies favour large dipoles more than r²SCAN's do, so it probably exaggerates differences between layers. The slab's free faces can set its gap. The melt's height is fixed by an assumed volume for each oxide, which the added thickness mostly repeats.", "note": "This is one small glass. Its step scatters from glass to glass by 0.6 to 1.2 V, depending on the layer, so only the mean of many is a prediction. A state's shares are as the DFT code divides it among the atoms, and another division would give other shares.", "zero_of_the_shifts": "The blank only adds HfO₂ to HfO₂, which should shift nothing, yet its vacuum step lies 0.26 ± 0.05 V from that of the stack with no layer, for an unknown cause. So the zero of these shifts is unsure by about that much, and those from the blank were mostly more negative than the measured ones. This layer's mean shift is negative from the blank and positive from the stack with no layer, so the calculation doesn't show which way it moves a threshold.", "threshold_shift_of_all_cells_V": {"mean": -0.12, "standard_error": 0.07, "cells": 124, "mean_from_the_stack_with_no_layer": 0.134}, "r2SCAN": {"vacuum_step_hafnia_less_silica_eV": -0.07, "slab_gap_eV": 2.909, "highest_filled_state_shares": {"O": 0.96, "Si": 0.0, "Hf": 0.04, "Ti": 0.0, "Ge": 0.0}, "lowest_empty_state_shares": {"O": 0.25, "Si": 0.01, "Hf": 0.02, "Ti": 0.69, "Ge": 0.03}, "threshold_shift_V": -1.159, "largest_force_left_eV_per_angstrom": 0.074, "dopants": {"Ge": {"effective_coordination_number": 4.32, "oxygen_bond_angstrom": 1.782, "share_of_its_oxygens_on_Si": 0.18, "share_of_its_oxygens_on_Hf": 0.71}, "Ti": {"effective_coordination_number": 3.9, "oxygen_bond_angstrom": 1.833, "share_of_its_oxygens_on_Si": 0.07, "share_of_its_oxygens_on_Hf": 0.67}}, "Si_O_Si_bridges": 45, "oxygens_on_one_Si": 6, "O_O_bonds": 0}, "structure_from_the_learned_potentials": {"cell_angstrom": [10.5, 10.5, 29.0], "elements": "O Si O O Si Si O O O O O Si O Si O Si O O Si O O O O Si Si O Si O Si O Si O O O Si Si O O Si O O O Si O Si O Si Si Si O O O Si Si O O O Si O O O O O O O Si O O O O O O O O O Hf Hf O O O O O O O O Hf O O O O O O O Hf O O O O O O Hf Hf O O O O Hf O Hf Hf O O O Hf Hf O O O O Hf O O O Hf O Hf O O O Hf Hf Hf O Hf O Hf O Hf Hf Hf Hf O O Hf O O O Ti O O Ge Ti O Ge O Ti O O Ti O O O O Ge O O O Ge", "tags": "100000110010011000101101101111001010101110010001001100001110001000001010212211122222122112221212211112211111122111121221112122222222221111221111111111111111111111111111", "positions_angstrom": [[8.23, 9.589, 9.623], [5.124, 1.172, 6.218], [5.323, 3.706, 8.556], [8.865, 1.651, 5.92], [7.66, 2.62, 6.439], [10.136, 1.412, 6.89], [7.702, 1.73, 12.493], [3.754, 0.323, 10.46], [8.237, 4.099, 6.187], [4.528, 6.225, 8.562], [8.16, 8.048, 11.598], [8.641, 9.618, 8.047], [7.549, 8.554, 5.196], [1.413, 1.573, 11.728], [2.486, 2.757, 12.088], [0.167, 6.698, 8.582], [8.772, 8.165, 7.345], [3.753, 8.69, 9.022], [2.892, 9.992, 9.38], [9.89, 0.076, 7.769], [10.45, 4.285, 10.158], [5.101, 1.519, 12.731], [0.75, 8.021, 7.785], [9.675, 7.562, 11.499], [1.651, 9.151, 11.735], [2.434, 0.303, 8.081], [7.148, 8.826, 10.604], [6.19, 3.882, 12.187], [2.836, 4.267, 11.553], [3.281, 4.358, 10.012], [5.025, 7.752, 8.606], [9.002, 6.321, 5.377], [6.136, 1.949, 10.33], [10.246, 2.674, 7.919], [9.139, 2.212, 11.986], [6.013, 2.256, 8.752], [10.458, 1.408, 12.451], [3.163, 4.462, 7.158], [10.336, 2.757, 9.543], [1.476, 5.105, 12.043], [6.123, 9.596, 11.581], [3.552, 1.296, 5.837], [1.809, 5.321, 6.856], [1.946, 0.568, 17.804], [9.44, 5.14, 6.405], [1.423, 5.681, 8.409], [2.34, 0.419, 6.471], [10.37, 4.796, 11.717], [8.935, 7.883, 5.737], [7.305, 10.165, 7.323], [1.556, 9.411, 10.139], [9.52, 3.696, 12.52], [4.047, 4.688, 8.55], [1.264, 8.144, 6.236], [5.156, 1.198, 7.855], [0.493, 4.634, 6.136], [6.239, 7.857, 9.672], [6.29, 2.292, 11.901], [9.052, 2.176, 10.353], [9.471, 5.82, 7.883], [0.996, 1.225, 6.066], [10.416, 8.448, 5.332], [9.661, 6.129, 12.217], [2.024, 6.709, 5.99], [6.22, 2.295, 5.727], [6.49, 9.203, 6.275], [7.465, 2.416, 8.043], [5.609, 8.139, 7.13], [10.202, 7.228, 10.006], [2.268, 9.375, 5.949], [1.1, 1.89, 10.144], [5.518, 10.246, 5.54], [4.449, 5.012, 23.754], [10.191, 2.569, 17.907], [6.933, 10.261, 21.987], [8.408, 3.261, 23.374], [6.47, 6.762, 19.307], [3.949, 10.412, 14.259], [0.444, 8.527, 20.194], [1.683, 3.258, 21.988], [4.451, 8.51, 23.751], [6.93, 3.262, 21.991], [9.656, 3.27, 21.786], [4.451, 1.511, 23.751], [1.242, 6.936, 14.956], [5.818, 5.012, 22.281], [4.408, 10.263, 21.794], [8.541, 7.958, 15.338], [6.348, 6.03, 14.082], [1.683, 6.758, 21.99], [2.009, 1.506, 23.801], [9.703, 1.513, 23.74], [0.75, 1.495, 20.19], [0.57, 5.008, 22.273], [8.366, 5.533, 19.113], [7.263, 8.512, 23.802], [2.008, 5.006, 23.803], [10.089, 7.447, 17.546], [4.63, 0.011, 17.456], [2.936, 2.989, 19.525], [1.063, 3.331, 19.195], [0.573, 8.507, 22.271], [4.405, 6.763, 21.796], [5.785, 5.047, 20.116], [5.801, 8.5, 20.235], [6.823, 10.04, 18.555], [3.378, 3.882, 16.232], [6.978, 6.163, 17.103], [2.61, 10.335, 16.11], [0.573, 1.507, 22.27], [7.264, 1.51, 23.801], [7.553, 3.222, 17.517], [4.714, 3.781, 17.63], [1.274, 10.269, 19.421], [4.805, 3.332, 19.541], [2.009, 8.509, 23.802], [9.537, 5.018, 16.469], [6.932, 6.761, 21.992], [1.686, 10.258, 21.985], [8.444, 9.98, 19.927], [6.138, 1.115, 15.435], [8.295, 0.249, 16.583], [9.702, 5.013, 23.747], [10.021, 6.829, 19.555], [9.703, 8.51, 23.742], [8.409, 6.759, 23.375], [4.403, 3.266, 21.796], [9.656, 6.762, 21.786], [7.261, 5.011, 23.804], [3.154, 3.257, 23.38], [8.41, 10.259, 23.372], [5.82, 1.51, 22.28], [9.659, 10.262, 21.786], [3.156, 10.257, 23.377], [0.72, 9.92, 15.602], [4.317, 10.049, 12.23], [0.436, 5.033, 20.06], [0.778, 5.928, 16.622], [3.155, 6.757, 23.38], [5.821, 8.511, 22.279], [4.944, 10.149, 19.457], [3.823, 5.078, 12.609], [8.256, 7.966, 19.659], [9.676, 9.209, 16.507], [8.29, 1.435, 19.611], [1.766, 4.261, 17.436], [1.633, 4.413, 14.891], [2.341, 5.8, 14.117], [3.032, 8.436, 12.186], [0.247, 8.542, 12.226], [3.174, 7.736, 18.206], [8.656, 1.755, 17.889], [9.883, 10.111, 18.487], [5.374, 4.725, 13.524], [4.756, 7.062, 18.33], [6.315, 10.278, 16.672], [5.468, 1.494, 20.076], [3.77, 5.672, 15.237], [6.963, 7.162, 15.486], [3.09, 9.136, 19.389], [3.26, 1.897, 15.632], [2.949, 8.489, 16.653], [1.804, 6.679, 18.351], [4.704, 1.567, 14.586], [4.908, 3.43, 14.62], [6.051, 8.648, 15.873], [2.021, 0.179, 12.315], [8.169, 4.842, 17.506]]}, "structure_after_r2SCAN": {"cell_angstrom": [10.5, 10.5, 29.0], "elements": "O Si O O Si Si O O O O O Si O Si O Si O O Si O O O O Si Si O Si O Si O Si O O O Si Si O O Si O O O Si O Si O Si Si Si O O O Si Si O O O Si O O O O O O O Si O O O O O O O O O Hf Hf O O O O O O O O Hf O O O O O O O Hf O O O O O O Hf Hf O O O O Hf O Hf Hf O O O Hf Hf O O O O Hf O O O Hf O Hf O O O Hf Hf Hf O Hf O Hf O Hf Hf Hf Hf O O Hf O O O Ti O O Ge Ti O Ge O Ti O O Ti O O O O Ge O O O Ge", "tags": "100000110010011000101101101111001010101110010001001100001110001000001010212211122222122112221212211112211111122111121221112122222222221111221111111111111111111111111111", "positions_angstrom": [[8.262, 9.563, 9.622], [5.124, 1.172, 6.218], [5.323, 3.706, 8.556], [8.865, 1.651, 5.92], [7.66, 2.62, 6.439], [10.136, 1.412, 6.89], [7.722, 1.705, 12.483], [3.748, 0.333, 10.436], [8.237, 4.099, 6.187], [4.528, 6.225, 8.562], [8.183, 7.97, 11.574], [8.641, 9.618, 8.047], [7.549, 8.554, 5.196], [1.424, 1.492, 11.7], [2.477, 2.694, 12.044], [0.167, 6.698, 8.582], [8.772, 8.165, 7.345], [3.753, 8.69, 9.022], [2.885, 9.99, 9.379], [9.89, 0.076, 7.769], [10.49, 4.25, 10.156], [5.132, 1.449, 12.641], [0.75, 8.021, 7.785], [9.704, 7.503, 11.518], [1.676, 9.106, 11.732], [2.434, 0.303, 8.081], [7.192, 8.772, 10.584], [6.201, 3.846, 12.114], [2.864, 4.178, 11.484], [3.226, 4.286, 9.931], [5.025, 7.752, 8.606], [9.002, 6.321, 5.377], [6.173, 1.887, 10.297], [10.246, 2.674, 7.919], [9.166, 2.158, 11.984], [6.013, 2.256, 8.752], [10.463, 1.293, 12.403], [3.163, 4.462, 7.158], [10.352, 2.724, 9.546], [1.539, 5.06, 12.012], [6.181, 9.566, 11.539], [3.552, 1.296, 5.837], [1.809, 5.321, 6.856], [2.237, 0.324, 17.657], [9.44, 5.14, 6.405], [1.423, 5.681, 8.409], [2.34, 0.419, 6.471], [10.426, 4.742, 11.719], [8.935, 7.883, 5.737], [7.305, 10.165, 7.323], [1.552, 9.407, 10.14], [9.627, 3.618, 12.532], [4.047, 4.688, 8.55], [1.264, 8.144, 6.236], [5.156, 1.198, 7.855], [0.493, 4.634, 6.136], [6.26, 7.832, 9.646], [6.321, 2.273, 11.859], [9.061, 2.162, 10.348], [9.471, 5.82, 7.883], [0.996, 1.225, 6.066], [10.416, 8.448, 5.332], [9.724, 6.071, 12.229], [2.024, 6.709, 5.99], [6.22, 2.295, 5.727], [6.49, 9.203, 6.275], [7.465, 2.416, 8.043], [5.609, 8.139, 7.13], [10.222, 7.198, 10.015], [2.268, 9.375, 5.949], [1.1, 1.822, 10.118], [5.518, 10.246, 5.54], [4.673, 4.693, 23.508], [10.457, 2.278, 17.636], [7.157, 9.942, 21.74], [8.632, 2.942, 23.127], [6.692, 6.459, 19.074], [4.167, 10.244, 14.169], [0.666, 8.202, 19.952], [1.907, 2.939, 21.741], [4.675, 8.191, 23.504], [7.154, 2.943, 21.744], [9.879, 2.95, 21.54], [4.675, 1.192, 23.504], [1.486, 6.809, 14.843], [6.042, 4.693, 22.034], [4.632, 9.944, 21.547], [8.84, 7.724, 15.064], [6.607, 5.927, 13.831], [1.907, 6.438, 21.743], [2.233, 1.187, 23.554], [9.927, 1.194, 23.493], [0.969, 1.175, 19.952], [0.794, 4.689, 22.026], [8.572, 5.224, 18.854], [7.487, 8.193, 23.555], [2.232, 4.686, 23.556], [10.315, 7.148, 17.34], [4.901, -0.224, 17.226], [3.181, 2.67, 19.273], [1.303, 3.009, 18.97], [0.797, 8.188, 22.024], [4.628, 6.444, 21.549], [6.002, 4.749, 19.88], [6.004, 8.172, 19.988], [7.07, 9.691, 18.317], [3.66, 3.701, 16.082], [7.228, 5.901, 16.826], [2.862, 10.126, 15.945], [0.797, 1.188, 22.023], [7.488, 1.191, 23.554], [7.787, 2.94, 17.229], [4.984, 3.555, 17.449], [1.528, 9.95, 19.215], [5.043, 3.016, 19.35], [2.233, 8.19, 23.555], [9.762, 4.728, 16.21], [7.156, 6.442, 21.745], [1.91, 9.939, 21.738], [8.72, 9.684, 19.668], [6.421, 0.897, 15.242], [8.568, -0.047, 16.355], [9.926, 4.694, 23.5], [10.203, 6.518, 19.353], [9.927, 8.19, 23.495], [8.633, 6.44, 23.128], [4.627, 2.947, 21.549], [9.88, 6.443, 21.539], [7.485, 4.692, 23.558], [3.378, 2.938, 23.133], [8.633, 9.94, 23.125], [6.044, 1.191, 22.033], [9.883, 9.942, 21.539], [3.379, 9.938, 23.131], [0.983, 9.711, 15.408], [4.371, 9.977, 12.163], [0.669, 4.731, 19.79], [0.995, 5.638, 16.427], [3.379, 6.438, 23.133], [6.045, 8.192, 22.032], [5.202, 9.84, 19.216], [3.91, 4.972, 12.447], [8.467, 7.673, 19.439], [9.959, 8.922, 16.281], [8.532, 1.118, 19.293], [2.001, 3.972, 17.23], [1.894, 4.314, 14.749], [2.527, 5.707, 13.934], [3.062, 8.37, 12.117], [0.274, 8.496, 12.223], [3.456, 7.466, 17.929], [8.91, 1.49, 17.588], [10.172, 9.781, 18.245], [5.42, 4.696, 13.525], [5.03, 6.769, 18.019], [6.582, 10.014, 16.454], [5.722, 1.179, 19.839], [4.146, 5.466, 14.885], [7.249, 6.954, 15.25], [3.351, 8.824, 19.144], [3.504, 1.737, 15.523], [3.249, 8.281, 16.408], [2.111, 6.392, 18.039], [4.957, 1.416, 14.502], [5.206, 3.257, 14.551], [6.294, 8.411, 15.634], [2.058, 0.122, 12.326], [8.382, 4.566, 17.23]]}, "run_times": ["melt and quench of 2 cells with the learned potential PET-MAD, 64 runs (168 atoms): 2,103 to 5,665 s each on 4 vCPUs (AMD EPYC, Intel Xeon).", "r²SCAN relaxation, 126 runs (168 atoms): 106 to 608 s each on 16 vCPUs (AMD EPYC, Intel Xeon).", "HSE06 single point, 4 runs (168 atoms): 455 to 755 s each on 16 vCPUs (AMD EPYC)."]}